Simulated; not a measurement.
{"film": "amorphous In–Zn oxide (In:Zn = 2:1)", "defect": "one added H", "method": "Plane-wave PAW DFT in VASP 6.6.1, with the potentials In_d, Ga_d_GW, Zn, O and H, at 450 eV, in a periodic amorphous cell of about 72 metal atoms, made self-consistent at the one k-point (¼, ¼, ¼). Each run begins with a rough one in PBEsol, which in a charged cell gives a BRMIX warning, as it starts from neutral atoms. Every run is a single point at a structure that r²SCAN relaxed in our DFT code, in a cell that a learned potential had quenched. A defect's structure is a minimum from a search about one site. It needn't be the lowest there, nor its charge the stable one. The cell has one defect for about 100 O, and a uniform background cancels any charge. Its O are matched to the perfect film's by the least movement, which also names any vacant site, and a distance from the defect is from the nearest of that site and its H. The O K edge is the absorption of X-rays by one O's 1s electron, in the dipole approximation, as the mean of three polarisations. The cell is made self-consistent, without spin, with a whole 1s electron or half of one taken from that O and from the cell, in the meta-GGA r²SCAN or LAK. With that density held, the empty levels are found at four special k-points. A line's energy is its level, plus the cost in total energy of the whole hole in the same functional, plus one constant for each method, which puts crystalline ZnO's highest peak at 537.6 eV, the median of seven published spectra, which span 1.1 eV. Lines are Gaussians, 1 eV wide at half height, and there are no vibrations or excitations of a second electron. Everything is for 528 to 548 eV. The edge is where the cross-section first reaches 0.25 Mb, the mean energy is weighted by it, and a peak is a maximum that stands out by 3% of the highest. An initial-state shift is the depth of r²SCAN's 1s level with no hole, less the mean in the perfect cell. For that, the levels of the half of the atoms that lie furthest from the defect are aligned with the perfect cell's. The O is the hydroxyl's, or at a vacancy the one within 4 Å whose level the vacancy changes most, up or down. It's compared with the O at the same site of the perfect film. A film's spectrum would be the mean over all its O. The initial-state shifts aren't corrected for the charged defect's periodic images or background. In, Ga and Zn count as bonded to O within 2.65, 2.35 and 2.5 Å, and to H within 2.45, 2.2 and 2.25, and H to O within 1.3.", "film's_making": "The film is modelled by 8 cubic, periodic and stoichiometric cells of 168 atoms, with no surface and no hydrogen of their own. A learned potential cooled each from a melt, at 30 K/ps from 1,900 to 700 K, at no pressure. Most compositions were cooled more slowly, but those like this one then tend to crystallise. r²SCAN relaxed the cells to zero pressure, though a cube keeps a shear stress of about 1 GPa, and aged them: it put a vacancy (neutral, and +2) or a proton at each O, or a hydride beside each metal atom, relaxed, undid that and relaxed again, and kept any form that was over 0.04 eV lower with no O–O or metal–metal bond. A wider search can still find lower ones. A sputtered or ALD film isn't made so, and its structure may differ.", "known_errors": "At three sites in r²SCAN with a whole hole, a 3×3×3 mesh in place of the four k-points changed the cross-section by 1% on average, and moved the edge and peaks by at most 0.1 eV, though a faint peak can come or go. No larger cell was tried, and no second code has repeated a spectrum.", "lab_check": "Six measured peaks of crystalline β-Ga₂O₃, In₂O₃ and Mg(OH)₂ were compared with our nearest ones. On the scale that we had fixed beforehand, from the highest peaks of ZnO and MgO, r²SCAN's with a whole hole were 1.0 eV off on average, or 30% of the peaks' spacing, which misses our bar of 15%. That matched different peaks of MgO, so after seeing the spectra we set the scale here on ZnO alone. On it the miss is 0.5 eV (15%) with a whole hole in either functional, which is no fresh test. Half a hole does as well on the oxides, but gives no separate first peak in the hydroxide. The heights weren't checked, and we found no measured spectrum of a film like these or of a defect.", "series": "O K edges: added H atoms in amorphous In–Zn oxide (In:Zn = 2:1)", "cell": {"name": "cell 5, site 150", "atoms_with_no_defect": "In48 Zn24 O96", "side_Å": 12.98, "film's_density_g/cm³": 6.48}, "charge": "+1", "hydrogen_is": "a hydroxyl", "atoms_within_4_Å_of_the_defect_or_described_below,_by_their_numbers_in_this_cell,_xyz_in_Å": "H 168: 0.00 0.00 0.00; O 150: -0.68 -0.51 0.47; O 151: 0.84 2.04 -0.52; O 97: 1.86 0.03 1.66; In 34: 0.83 1.91 1.52; In 46: 0.46 -1.44 2.12; In 36: -1.63 -1.20 -1.67; O 89: 0.28 -0.96 -2.47; In 19: -2.49 0.80 0.65; O 165: -2.18 0.85 -1.42; Zn 59: 1.67 -1.75 -1.44; O 75: 1.05 -2.69 0.31; O 93: -1.28 2.05 1.93; O 140: 3.09 -0.30 -1.17; O 138: -3.19 -1.38 0.00; In 15: 2.73 1.78 -1.45; O 81: -0.37 -0.39 3.75; In 12: 3.70 -0.51 0.90; O 86: -1.51 -3.36 -1.37", "about_this_form": ["A wider search in r²SCAN has since found a lower form at this site and charge.", "The film doesn't go back once this defect is undone, so its changes include a lasting rearrangement."], "O": "atom 150", "is": "a hydroxyl's O", "neighbours_(and_how_many_O_each_metal_has)": "In at 2.21 Å (5 O), In at 2.25 Å (6 O), In at 2.45 Å (6 O); H at 0.975 Å", "from_the_defect_Å": 0.98, "in_the_perfect_film": "In at 2.03 Å (5 O), In at 2.15 Å (6 O), In at 2.18 Å (6 O)", "moved_from_there_Å": 1.62, "initial-state_shift_in_r²SCAN_eV": 1.09, "of_which_the_change_from_the_perfect_film_eV": 1.29, "absorption_in_the_perfect_film": {"cross-section_in_Mb_at_every_0.5_eV_from_528_eV": {"r²SCAN, whole hole": "0.00 0.00 0.00 0.01 0.04 0.10 0.24 0.43 0.63 0.82 0.95 0.93 0.79 0.61 0.47 0.39 0.42 0.53 0.67 0.71 0.66 0.63 0.58 0.59 0.61 0.58 0.50 0.43 0.38 0.34 0.34 0.34 0.33 0.34 0.36 0.40 0.46 0.50 0.48 0.43 0.40", "r²SCAN, half a hole": "0.00 0.00 0.01 0.03 0.08 0.17 0.30 0.47 0.67 0.87 1.03 1.08 0.95 0.73 0.52 0.45 0.52 0.66 0.76 0.79 0.78 0.72 0.70 0.75 0.79 0.72 0.62 0.55 0.46 0.42 0.40 0.37 0.36 0.38 0.40 0.46 0.54 0.57 0.52 0.48 0.45", "LAK, whole hole": "0.00 0.00 0.00 0.01 0.04 0.12 0.25 0.44 0.63 0.81 0.92 0.92 0.78 0.57 0.45 0.38 0.41 0.51 0.64 0.68 0.64 0.60 0.55 0.56 0.59 0.57 0.50 0.43 0.38 0.34 0.34 0.34 0.32 0.33 0.36 0.40 0.46 0.49 0.47 0.42 0.38"}, "peaks_in_eV_(and_Mb)": {"r²SCAN, whole hole": "533.2 (0.96), 537.3 (0.71), 540.0 (0.61), 546.6 (0.50)", "r²SCAN, half a hole": "533.4 (1.08), 537.7 (0.79), 539.9 (0.79), 546.4 (0.57)", "LAK, whole hole": "533.2 (0.93), 537.4 (0.69), 540.0 (0.59), 546.5 (0.49)"}, "edge_eV": {"r²SCAN, whole hole": 531.03, "r²SCAN, half a hole": 530.82, "LAK, whole hole": 530.99}, "mean_energy_eV": {"r²SCAN, whole hole": 538.5, "r²SCAN, half a hole": 538.49, "LAK, whole hole": 538.5}}, "absorption_with_the_defect": {"cross-section_in_Mb_at_every_0.5_eV_from_528_eV": {"r²SCAN, whole hole": "0.00 0.00 0.00 0.00 0.00 0.00 0.00 0.01 0.03 0.09 0.24 0.41 0.57 0.77 1.09 1.49 1.41 0.96 0.69 0.70 0.77 0.78 0.77 0.76 0.69 0.62 0.59 0.57 0.51 0.45 0.41 0.41 0.40 0.35 0.34 0.40 0.46 0.43 0.39 0.37 0.36", "r²SCAN, half a hole": "0.00 0.00 0.00 0.00 0.00 0.00 0.00 0.02 0.07 0.16 0.28 0.38 0.45 0.51 0.60 0.79 1.08 1.10 0.90 0.91 1.01 1.03 1.05 0.99 0.88 0.84 0.83 0.76 0.65 0.55 0.53 0.52 0.47 0.42 0.45 0.51 0.51 0.47 0.45 0.44 0.44", "LAK, whole hole": "0.00 0.00 0.00 0.00 0.00 0.00 0.00 0.01 0.03 0.08 0.21 0.39 0.57 0.80 1.17 1.52 1.39 0.94 0.67 0.66 0.72 0.73 0.72 0.72 0.68 0.61 0.56 0.56 0.52 0.46 0.41 0.41 0.41 0.37 0.35 0.38 0.44 0.44 0.39 0.37 0.35"}, "peaks_in_eV_(and_Mb)": {"r²SCAN, whole hole": "535.7 (1.54), 538.3 (0.78), 546.1 (0.46)", "r²SCAN, half a hole": "536.2 (1.15), 539.0 (1.05), 545.7 (0.52)", "LAK, whole hole": "535.6 (1.55), 538.3 (0.74), 546.2 (0.45)"}, "edge_eV": {"r²SCAN, whole hole": 533.03, "r²SCAN, half a hole": 532.85, "LAK, whole hole": 533.11}, "mean_energy_eV": {"r²SCAN, whole hole": 539.19, "r²SCAN, half a hole": 539.76, "LAK, whole hole": 539.19}}, "change_from_the_perfect_film_eV": {"edge": {"r²SCAN, whole hole": 2.0, "r²SCAN, half a hole": 2.04, "LAK, whole hole": 2.12}, "mean energy": {"r²SCAN, whole hole": 0.69, "r²SCAN, half a hole": 1.27, "LAK, whole hole": 0.69}}, "run_times": ["r²SCAN ground state, with core levels and field gradients, in VASP, 2 runs (168 to 169 atoms): 703 to 785 s each on 16 vCPUs (AMD EPYC, Intel Xeon).", "r²SCAN single point with a core hole, and its absorption at that density, in VASP, 2 runs (168 to 169 atoms): 2,589 to 2,754 s each on 16 vCPUs (AMD EPYC).", "r²SCAN single point with half a core hole, and its absorption at that density, in VASP, 2 runs (168 to 169 atoms): 1,401 to 3,904 s each on 16 vCPUs (AMD EPYC, Intel Xeon).", "LAK single point with a core hole, and its absorption at that density, in VASP, 2 runs (168 to 169 atoms): 2,103 to 2,416 s each on 16 vCPUs (AMD EPYC, Intel Xeon).", "LAK ground state, with core levels and field gradients, in VASP, 2 runs (168 to 169 atoms): 674 to 681 s each on 16 vCPUs (AMD EPYC, Intel Xeon)."]}